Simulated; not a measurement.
{"property": "XPS core-level shifts at a defect", "host": "wurtzite AlN", "formula": "AlN", "space_group": "P6_3mc", "defect": "Se on a site of N", "symbol": "Se_N(+1)", "charge": 1, "series": ["Core-level shifts of the host's atoms around a guest on a site of N in wurtzite AlN"], "method": "Every value is calculated by DFT, and not measured, in the plane-wave PAW program VASP 6.6.1. The cell has 160 sites, on a lattice from r²SCAN in our DFT code, with one mean-value k-point, a cutoff of 410 eV and the PAW files Al_GW, N and Se_GW. The start is the lowest state of this charge in an earlier search of many sites, shapes and spins, in r²SCAN and HSE06. Its relaxation is in the meta-GGA r²SCAN, as a closed shell. That state's bonds, charges and core levels are used to choose at most three atoms, within 5.5 Å of the defect. On that structure, r²SCAN, the screened hybrid HSE06 and the GGA PBEsol give each one's binding energy as the difference of two total energies (ΔSCF), without and with a whole core hole. Its electron leaves the cell, the valence electrons relax, and the atoms and the other core electrons are held. The hole has no spin, and there is no spin–orbit coupling. Such an energy holds a constant of the PAW file, so only its shift is given, from a reference in the same supercell. Our own code aligns each cell with the perfect one by its far atoms' core levels, and takes out the potential of a charged defect's images, as Kumagai and Oba's point charges (Phys. Rev. B 89, 195205) in the crystal's calculated static permittivity. Bader charges are from critic2, with the smooth valence density summed in the whole density's basins, so they can differ from all-electron ones. The warm-ups start from neutral atoms' density, which in a charged cell draws a harmless warning from VASP's mixer (BRMIX).", "definitions": "A positive shift is to a higher binding energy. It's that between two peaks of one sample, with one Fermi level, in the limit of few defects. A defect that moves the Fermi level also moves all the peaks together, which isn't counted. A charged defect's own potential is counted, with no screening by free carriers or by a nearby defect of the other sign. The initial-state part is from the Kohn–Sham core level in the ground state, and the screening part is the rest, which is negative where the electrons screen the hole better than at the reference. The final state is the one that an SCF with a closed shell reached, and there are no satellites, widths or intensities. Few atoms lie beside a dilute defect, so a shift doesn't show that its peak could be seen. A small v is a vacancy.", "lab_check": "This method missed its lab check, whose mark was a mean miss of 25%. On 36 shifts of a host's atom with one or two known bonds changed, r²SCAN's mean miss was 0.63 eV, or 56% of the measured shifts' mean size (59% in HSE06 and 52% in PBEsol). Of the 34 that were measured at 0.3 eV or more, it gave 33 the right sign and 1 almost no shift, but it gave the smaller shift of Si–H in silicon the wrong sign. All are lines of O, C, Si, Ge or As, so no metal's line was checked, and none was measured at a lone defect in a bulk crystal. They are of the same bond at a surface, at an interface or in a film, where its strain, screening and charge differ. Our shift was too large in 13 of the 14 where our defect was charged (mostly O–H), and too small in 15 of the 22 where it was neutral. On 6 shifts between two forms of a guest, mostly in heavily doped or implanted samples, r²SCAN's mean miss was 2.55 eV (89%), with every sign right. Most of that miss is from two shifts in SiO₂ between forms of opposite charge, which it made about 2.5 times too large.", "known_error": "In our tests in r²SCAN, a cell about twice as large moved 35 shifts at 16 charged defects by a mean 0.02 eV (1.5% of their mean size) and at most 0.08, and 12 shifts at 6 neutral ones by a mean 0.04 eV (6%) and at most 0.15, at a deep defect in silicon. A cutoff of 600 eV with harder PAW files for the light elements moved 20 shifts by a mean 0.01 eV (0.7%). Like atoms' core levels in the perfect cells differ by up to 0.04 eV, and mostly by under 0.01, so a shift of under 0.1 eV means little. Searching 47 defects again, with three times the random moves, found a state that was over 0.1 eV lower at 5 of their 154 stable charges (3%), all in oxides.", "notes": ["Se's own line isn't given, as this defect is the reference for Se's other forms in this crystal.", "In our tests on a few gas molecules, the frozen core of this PAW file for Al put two Al 2p shifts a mean 0.15 eV (12%) off all-electron ΔSCF's in PySCF."], "lines": [{"line": "Al 2p", "atom": "Al5", "which": "the Al whose bonds the defect changes most, or one of several such, which is on or near a site of its own, 2.3 Å from the nearest part of the defect", "neighbours_in_r²SCAN": "3 N at 1.86 Å and 1 Se at 2.34 Å", "Bader_charge_in_r²SCAN_e": 2.38, "against": "the line of Al in the perfect crystal", "shift_eV": {"r²SCAN": 0.67, "HSE06": 0.69, "PBEsol": 0.63}, "agreement_between_methods": "The three methods agree on the sign. They span 0.06 eV, or 9% of their mean size.", "parts_in_r²SCAN_eV": {"initial_state": 0.8, "screening": -0.13}, "alignment_and_images_included_in_r²SCAN_eV": 0.47, "reference_sites_in_r²SCAN": [{"neighbours": "4 N at 1.89 to 1.90 Å", "Bader_charge_e": 2.4}]}, {"line": "N 1s", "atom": "N18", "which": "of the N at and around the defect, the one with the largest initial-state shift, which is on or near a site of its own, 4.8 Å from the nearest part of the defect", "neighbours_in_r²SCAN": "5 Al at 1.92 to 2.48 Å", "Bader_charge_in_r²SCAN_e": -2.42, "against": "the line of N in the perfect crystal", "shift_eV": {"r²SCAN": 0.71, "HSE06": 0.72, "PBEsol": 0.7}, "agreement_between_methods": "The three methods agree on the sign. They span 0.02 eV, or 3% of their mean size.", "parts_in_r²SCAN_eV": {"initial_state": 0.83, "screening": -0.12}, "alignment_and_images_included_in_r²SCAN_eV": 0.43, "reference_sites_in_r²SCAN": [{"neighbours": "4 Al at 1.89 to 1.90 Å", "Bader_charge_e": -2.4}]}], "structure_in_r²SCAN": {"shape": "One Se lies on a 4-fold site of N, with 4 Al at 2.27 to 2.34 Å.", "largest_force_eV_per_Å": 0.02, "triplet_above_the_closed_shell_at_this_structure_and_k_point_eV": 5.57, "nearest_and_most_shifted_atoms": {"columns": "atom, x, y and z (Å from the defect's middle), Bader charge (e), and initial-state shift (eV; Al 2p and N 1s) from its own site in the perfect crystal, or for one of the defect's own atoms from its reference", "rows": ["Se1 0.000 0.000 0.000 -1.62 –", "Al2 1.838 1.068 0.809 +2.37 +0.66", "Al3 -1.837 1.069 0.810 +2.37 +0.66", "Al4 0.001 -2.130 0.806 +2.37 +0.67", "Al5 0.001 0.002 -2.340 +2.38 +0.80", "N6 0.001 -1.851 -2.493 -2.39 +0.38", "N7 -1.602 0.929 -2.493 -2.39 +0.37", "N8 1.604 0.929 -2.493 -2.39 +0.38", "Al9 0.000 0.002 3.165 +2.40 +0.72", "N10 -3.169 0.012 0.089 -2.39 +0.49", "N11 3.170 0.009 0.089 -2.39 +0.50", "N12 -1.581 -2.756 0.088 -2.39 +0.50", "N13 1.582 -2.757 0.087 -2.39 +0.51", "N14 1.595 2.753 0.092 -2.39 +0.51", "N15 -1.594 2.754 0.093 -2.39 +0.51", "N16 0.001 -1.835 2.639 -2.39 +0.56", "N17 -1.587 0.923 2.643 -2.39 +0.56", "N18 0.001 0.003 -4.823 -2.42 +0.83"]}, "primitive_cell_Å": ["3.1071 0.0000 0.0000", "-1.5536 2.6908 0.0000", "0.0000 0.0000 4.9789"], "supercell_matrix": [[-4, 0, 0], [1, -2, 2], [2, 5, 0]], "nearest_image_Å": 12.4}, "run_times": ["r²SCAN relaxation in VASP, with core levels and a triplet's single point (160 atoms): 474 s on 16 vCPUs (AMD EPYC).", "r²SCAN relaxation of the perfect cell in VASP, with core levels (160 atoms): 205 s on 16 vCPUs (AMD EPYC).", "r²SCAN single point in VASP, and its Bader charges in critic2, 2 runs (160 atoms): 182 to 245 s each on 16 vCPUs (AMD EPYC).", "r²SCAN single points without a core hole and with each, in VASP, from a semilocal warm-up, 3 runs (160 atoms): 252 to 642 s each on 16 vCPUs (AMD EPYC).", "HSE06 single point without a core hole, in VASP, from a semilocal warm-up, 2 runs (160 atoms): 627 to 740 s each on 16 vCPUs (AMD EPYC, Intel Xeon).", "HSE06 single point with a core hole, in VASP, from a semilocal warm-up, 4 runs (160 atoms): 383 to 509 s each on 16 vCPUs (AMD EPYC).", "PBEsol single points without a core hole and with each, in VASP, from a semilocal warm-up, 3 runs (160 atoms): 89 to 318 s each on 16 vCPUs (Intel Xeon).", "PBEsol single point without a core hole, in VASP, from a semilocal warm-up (160 atoms): 59 s on 16 vCPUs (Intel Xeon)."]}